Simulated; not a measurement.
{"step": "SiN(CH3)2* → N(CH3)2* + Si*", "covered_by": "Si*, 14 in the cell, or 14.4 a nm²", "face": "CsCl-type RuSi(110)", "about": "Part of a network of reactions for the thermal atomic layer deposition of RuSi on itself. The slab was cut from the crystal at rev-vdW-DF2's lattice (a = 2.931 Å), and is 6.3 Å thick, with its lowest 50% of atoms held and Ru and Si outermost. In rev-vdW-DF2 it had the lowest surface energy of 8 endings of 5 low-index faces that aren't polar, each in its smallest cell, at chemical potentials midway between those of the film's equilibria with its two neighbouring solids. In rev-vdW-DF2's tests of this slab with Cl, CO and an adatom, a finer k-mesh than the energies' moved an energy of adsorption by up to 0.03 eV (1.5%), a wider cell (where the site was the same) by 0.02 eV (1.1%), and more held layers by 0.04 eV (2.2%), where the percentages are of those energies' mean size. The film is taken to be this form of the crystal, though it may grow in another, or be amorphous.", "method": "Plane-wave PAW DFT in our DFT code. rev-vdW-DF2 made the structures and vibrations, from starts that learned potentials proposed, and r²SCAN+rVV10, optB88-vdW and RPBE are single points on those structures. optB88-vdW is close kin to rev-vdW-DF2, so their agreement shows little. RPBE has no dispersion, so it binds large fragments too weakly, to the slab and to each other. A star marks what is adsorbed. Energies are electronic, with no zero-point energy unless they say so. PET-MAD ran with D3 dispersion. The slab is Ru32Si32, with its lowest 32 atoms held, in a cell of 0.97 nm² by 25 Å, with a dipole correction. Its k-mesh is 2×2 shifted for structures and 3×3 for energies, which are extrapolated from a Gaussian smearing of 0.2 eV. Each energy had a search for lower electronic states. rev-vdW-DF2's also tested for a magnet, and the other methods have spin only where it found one. In a bond or a structure the slab's atoms are marked (s) and the layer's (l), and z is from the slab's highest atom under the layer alone. Atoms count as bonded within 1.22 times the sum of their covalent radii plus 0.1 Å, and hollows of different stacking aren't told apart. Wavenumbers are with the slab held still, so by the reduced mass the stretch of a bond to one of its atoms is too low, by up to about half where that atom is much the lighter. The layer is held still too, so the stretch of a heavy atom's bond to one of its light atoms can be several times too low. The layer serves as the surface. Its atoms stay near their places in the lowest arrangement found in which all touch the slab, and none of the slab's moves by over about 1.8 Å. Each energy is taken against that layer alone. Whatever the equation names is added to the whole layer. Whether such a layer would form, or last at a process's temperature, isn't tested here. Each reactant and product is at its lowest found, in a cell of its own with the whole layer.", "the_layer_alone_in_rev-vdW-DF2": {"copies_by_their_bonds": {"Si to 1 Ru and 1 Si": 10, "Si to 2 Ru and 1 Si": 4}, "contacts_of_bonding_length_between_copies": {"Si–Si": 22}}, "search": "The learned potential PET-MAD began 18 scans and 40 guesses with the bonds half made, and refined the lowest. DFT tried 2 of its lowest paths, and a lower one may exist. Moves between sites are taken to be faster than the step.", "known_errors": ["Against 15 barriers of small molecules on Ru, Rh, Ir and NiAl, derived from measurements (three are those of functionals that match molecular beams, one of them RPBE), the mean absolute error was 0.41 eV (46% of the mean size) in rev-vdW-DF2, 0.50 (55%) in r²SCAN+rVV10, 0.35 (39%) in optB88-vdW and 0.16 (18%) in RPBE. On average rev-vdW-DF2 put the 7 from the gas 0.56 eV (77%) too low, the 5 splittings on the surface 0.29 eV (31%) too low and the 3 recombinations 0.28 eV (22%) too high. In rev-vdW-DF2, 29 differences between them of over 0.2 eV (0.87 on average) were 58% off, and 86% had the right sign. So rev-vdW-DF2 missed our pass mark (0.2 eV and 25%, with differences under 50% off and 85% right in sign). RPBE met it. Trends between faces are barely tested. No measured case had a halogen, a precursor or a large ligand, or was on Mo or a silicide.", "That check is of clean faces. Among spectators only two values were checked, water's binding among O on Ru and CO's barrier to burning among O on Rh (with 0.44 of a layer, against the measured 0.5), and the mean absolute error was 0.18 eV (20% of the mean size) in rev-vdW-DF2, 0.33 (37%) in r²SCAN+rVV10, 0.18 (21%) in optB88-vdW and 0.27 (30%) in RPBE. These are too few for a pass.", "A lower arrangement may exist. A fragment that is no step's reactant has seldom had such a start.", "Of 161 random states and tops on covered faces, a search twice as long from another seed found one lower by over 0.1 eV for 29 (18%), by 1.12 eV at most, and only a higher one for 25. It found one for 1 of the 2 that had none.", "In 14 random cases with no spin in the narrower cells, VASP's r²SCAN+rVV10 gave the saddles' heights over their two ends within 0.008 eV of this program's on average (1.0% of their mean size), and 0.04 eV at worst."], "outcome": "The top is a saddle that was converged on DFT's forces, with a negative curvature along its mode. DFT relaxations from its two sides gave the structures before and after it. Those could stop at 0.05 eV/Å, so either may be a shelf and no true minimum.", "top_above_the_reactants_eV": {"covered": {"rev-vdW-DF2": 0.8, "r²SCAN+rVV10": 0.97, "optB88-vdW": 1.03, "RPBE": 0.82, "range": "0.23 eV, 25% of their mean size (0.23 eV without RPBE)"}, "clean": {"rev-vdW-DF2": 1.23, "r²SCAN+rVV10": 1.48, "optB88-vdW": 1.1, "RPBE": 1.55}}, "top_above_the_products_eV": {"covered": {"rev-vdW-DF2": 0.79, "r²SCAN+rVV10": 0.78, "optB88-vdW": 1.01, "RPBE": 0.91, "range": "0.23 eV, 26% of their mean size (0.23 eV without RPBE)"}, "clean": {"rev-vdW-DF2": 0.17, "r²SCAN+rVV10": 0.22, "optB88-vdW": 0.08, "RPBE": 0.0}}, "reaction_energy_eV": {"covered": {"rev-vdW-DF2": 0.02, "r²SCAN+rVV10": 0.19, "optB88-vdW": 0.02, "RPBE": -0.1, "range": "0.29 eV, of values near zero (0.17 eV without RPBE)", "signs": "differ, but only by RPBE's"}, "clean": {"rev-vdW-DF2": 1.07, "r²SCAN+rVV10": 1.25, "optB88-vdW": 1.01, "RPBE": 1.55}}, "rise_of_the_top_from_the_clean_face_eV": {"rev-vdW-DF2": 0.34, "r²SCAN+rVV10": 0.32, "optB88-vdW": 0.43, "RPBE": 0.14, "range": "0.29 eV, 94% of their mean size (0.11 eV without RPBE)", "signs": "agree"}, "rates": {"about": "By transition-state theory, at kT/h over the highest in free energy of the top and the two sides, with no tunnelling, diffusion or count of equivalent paths. Where two fragments meet, a constant is per site, and is to be multiplied by both coverages. The adsorbate's atoms vibrate harmonically on a rigid slab, with imaginary modes and those under 50 cm⁻¹ raised to that, which understates the entropy of what is loosely bound. They leave out the layer's own vibrations and the entropy of its arrangements.", "°C": [200, 300, 400], "forward": {"rev-vdW-DF2_zero_point_change_to_the_top_eV": -0.03, "rev-vdW-DF2_prefactor_over_the_top_at_300_°C_per_s": "1.6e+12", "log10_rate_constant_per_s": {"rev-vdW-DF2": [3.9, 5.4, 6.4], "r²SCAN+rVV10": [2.1, 3.9, 5.2], "optB88-vdW": [1.5, 3.4, 4.7], "RPBE": [3.8, 5.3, 6.3], "range": [2.4, 2.0, 1.7], "range_without_RPBE": [2.4, 2.0, 1.7]}}, "backward": {"rev-vdW-DF2_zero_point_change_to_the_top_eV": -0.01, "rev-vdW-DF2_prefactor_over_the_top_at_300_°C_per_s": "1.1e+12", "log10_rate_constant_per_s": {"rev-vdW-DF2": [3.7, 5.2, 6.2], "r²SCAN+rVV10": [3.8, 5.3, 6.3], "optB88-vdW": [1.3, 3.2, 4.5], "RPBE": [2.4, 4.0, 5.2], "range": [2.5, 2.1, 1.8], "range_without_RPBE": [2.5, 2.1, 1.8]}}}, "in_rev-vdW-DF2": {"apart": {"SiN(CH3)2*": "Si to 3 Si", "N(CH3)2*": "N to 1 Si", "Si*": "Si to 3 Si"}, "along_the_path": {"before": {"eV_against_the_top_on_the_structures_mesh": -0.23, "parting_N5–Si10_Å": 2.0, "bonded": "N to 1 Si; Si to 2 Si"}, "top": {"eV_against_the_top_on_the_structures_mesh": 0.0, "parting_N5–Si10_Å": 2.39, "bonded": "N to 1 Si; Si to 3 Si"}, "after": {"eV_against_the_top_on_the_structures_mesh": -0.41, "parting_N5–Si10_Å": 3.72, "bonded": "N to 1 Si; Si to 3 Si"}}, "at_the_top": {"bonds_to_the_slab_Å": {"N5–Si(l)": [1.83], "Si10–Si(l)": [2.34, 2.48, 2.93]}, "own_bonds_Å": {"C1–N5": 1.47, "N5–C6": 1.47}, "bader_charge_e": -0.38, "bader_charges_e": {"C1": 0.3, "N5": -1.38, "C6": 0.31, "Si10": 0.31}, "work_function_eV": {"the_layer_alone": 4.31, "with_it": 3.75}, "wavenumbers_cm-1": "125i 76 102 128 197 221 225 261 280 308 337 500 901 1027 1068 1122 1124 1217 1386 1410 1421 1434 1436 1451 2898 2901 2959 2964 2995 3008", "structure_Å": "C1 0.00 0.00 5.52; H2 -0.69 -0.65 4.95; H3 -0.57 0.88 5.87; H4 0.37 -0.56 6.39; N5 1.13 0.40 4.67; C6 2.09 1.24 5.41; H7 1.62 2.18 5.76; H8 2.46 0.69 6.28; H9 2.94 1.50 4.77; Si10 2.03 -1.72 4.02; Si(l) 0.69 0.86 2.96; Si(l) 3.54 -1.20 2.12; Si(l) 1.68 -3.89 2.09; Si(l) 0.64 -1.39 2.16"}}, "notes": ["The equation's Si* is a further atom on the whole layer, which is often bound more weakly than the layer's own, and its coverage isn't the layer's."], "doubts": ["Some of these results are doubtful; see the notes after them."], "notes_on_the_results": {"doubts": ["SiN(CH3)2* moves distant atoms of the slab or the layer by up to 0.71 Å, so its energy may include a change of the face itself.", "N(CH3)2* moves an atom of the slab or the layer by 0.93 Å, so it doesn't simply lie on the face as that was cut.", "Si* moves distant atoms of the slab or the layer by up to 0.64 Å, so its energy may include a change of the face itself.", "In rev-vdW-DF2 1 of 5 starts of Si* didn't stay as they were. The lowest of those left the surface or changed its bonds, 0.05 eV above the given state.", "The top moves distant atoms of the slab or the layer by up to 0.99 Å, so its energy may include a change of the face itself."]}, "run_times": ["a search for a fragment's layers with the learned potential PET-MAD (84 atoms): 1,604 s on 16 vCPUs (AMD EPYC).", "anneals by molecular dynamics, and relaxations with a learned potential, and not DFT (78 atoms): 102 s on one shared H100.", "relaxations with a learned potential, and not DFT (78 atoms): 2 s on one shared H100.", "rev-vdW-DF2 relaxation of a slab in our DFT code, 5 runs (78 atoms): 53 to 134 s each on 16 vCPUs (AMD EPYC, Intel Xeon).", "rev-vdW-DF2 single point on a slab in our DFT code, with a search for lower electronic states, 4 runs (78 to 88 atoms): 32 to 569 s each on 16 vCPUs (AMD EPYC, Intel Xeon).", "a search for a fragment's poses with the learned potential PET-MAD (88 atoms): 713 s on 16 vCPUs (AMD EPYC).", "a search for a step's saddles with the learned potential PET-MAD (88 atoms): 698 s on 16 vCPUs (AMD EPYC).", "rev-vdW-DF2 search for a saddle and its ends in our DFT code, with the learned potential PET-MAD choosing the steps (88 atoms): 953 s on 16 vCPUs (AMD EPYC).", "r²SCAN+rVV10 single point on a slab in our DFT code, with a search for lower electronic states, 2 runs (78 to 88 atoms): 114 to 168 s each on 16 vCPUs (AMD EPYC, Intel Xeon).", "optB88-vdW single point on a slab in our DFT code, with a search for lower electronic states, 2 runs (78 to 88 atoms): 37 to 51 s each on 16 vCPUs (AMD EPYC, Intel Xeon).", "RPBE single point on a slab in our DFT code, with a search for lower electronic states, 2 runs (78 to 88 atoms): 26 to 47 s each on 16 vCPUs (AMD EPYC).", "rev-vdW-DF2 force constants of an adsorbate by finite differences in our DFT code, 2 runs (88 atoms): 478 to 981 s each on 16 vCPUs (Intel Xeon)."]}